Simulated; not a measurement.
{"formula": "CsYBeSe3", "space_group": "Cmcm", "property": "spin–orbit splittings at the band edges", "method": {"name": "r²SCAN with spin–orbit coupling", "program": "dft", "known_error": "In our tests on 11 semiconductors with no atom heavier than tellurium, r²SCAN's split-off energies were typically 5% under the measured ones (in Carrier and Wei, arXiv:cond-mat/0403409), while its gaps are usually too narrow, and its spin splittings have had only one test against measurement (Sakano et al., arXiv:1205.3005)."}, "notes": ["The bands, and so the gap, were made self-consistent with spin–orbit coupling, with no atom moved.", "The crystal has an inversion, which with time reversal keeps every level twofold, so no band's spins are split.", "Coordinates of k are in the reciprocal axes of the conventional cell.", "The remaining notes are on the crystal's structure and ground state.", "The gap in r²SCAN+rVV10 is typically 20 to 30% too narrow, by our tests."], "values": {"r²SCAN_gap_without_the_coupling_eV": 2.51, "r²SCAN_gap_with_the_coupling_eV": 2.44, "valence_top_at": "Γ", "conduction_bottom_at": "zone-boundary point k = (0, 1, 0)", "valence_spin_splitting_meV": 0, "valence_spin_splitting_coefficient_α_eV_Å": 0, "conduction_spin_splitting_meV": 0, "conduction_spin_splitting_coefficient_α_eV_Å": 0}, "structure": {"cell": {"a": 4.027, "b": 15.787, "c": 10.791}, "sites": [["Cs", "4c", 0, 0.2633, 0.25], ["Y", "4a", 0, 0, 0], ["Be", "4c", 0, 0.5421, 0.25], ["Se", "4c", 0, 0.9526, 0.25], ["Se", "8f", 0, 0.3839, 0.5743]], "relaxed_in": "r²SCAN+rVV10", "starting_structure": "a calculated one, made by putting other elements into a structure from the Materials Project or the Crystallography Open Database and relaxing it with the learned potential PET-OMat"}, "ground_state": {"method": "r²SCAN+rVV10", "program": "dft", "energy_above_hull_meV_per_atom": 18, "magnetic_order": "none"}, "notes_on_the_results": {"notes": ["Without the coupling, neither edge is a threefold level that lies clear of the other bands, so no split-off energy is given."]}, "run_times": {"this_property": ["r²SCAN single point, 2 runs (12 atoms): 16 s (48 k-points) and 35 s (120 k-points) on 4 vCPUs (Intel Xeon).", "r²SCAN single point with band energies (12 atoms, 48 k-points, bands at 52 k-points): 7 s on 16 vCPUs (AMD EPYC).", "r²SCAN single point with band energies (12 atoms, 48 k-points, bands at 8 k-points): 15 s on 4 vCPUs (Intel Xeon).", "r²SCAN+SOC single point with band energies (12 atoms, 48 k-points, with a search for the band edges over many further k-points): 12 s on 16 vCPUs (AMD EPYC).", "Together these used 9.5 vCPU-minutes."]}}